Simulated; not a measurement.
{"formula": "ErAu", "space_group": "Cmcm", "property": "Mössbauer parameters", "of": {"nucleus": "197Au"}, "method": {"name": "r²SCAN", "program": "our DFT code", "known_error": "Those of linear gold(I) were 11 to 38% too small, and those of square-planar gold(III) up to 1.9 mm/s off, most of all where the measured one is near zero."}, "notes": ["Spin–orbit coupling is left out, which can move the gradients at and beside Au. In our tests it moved some heavy elements' by next to nothing, and Bi's in Bi₂Se₃ by over half.", "The line was fitted to shifts from −1.47 to +2.45 mm/s, so one outside that range may be further off.", "The remaining notes are on the crystal's structure and ground state.", "Er is calculated as trivalent, with its 4f electrons held in the core, so their moment and levels are left out. Its PAW file is pslibrary's, regenerated with an added f projector that was set by agreement with VASP.", "The ground state's values with spin–orbit coupling are our DFT code's without it, plus the changes that VASP finds in r²SCAN, since our DFT code can't add it with our PAW files that hold 4f electrons in the core."], "caution": "The crystal's structure or ground state is in some doubt; see the notes after the results.", "values": {"sites": {"Au": {"isomer_shift_mm_per_s": null, "quadrupole_splitting_mm_per_s": 2.32, "Vzz_1e21_V_per_m2": 21.8, "asymmetry": 0.11, "Vzz_axis": "along a"}}}, "structure": {"cell": {"a": 3.675, "b": 10.817, "c": 4.595}, "sites": [["Er", "4c", 0, 0.1386, 0.25], ["Au", "4c", 0, 0.4111, 0.25]], "relaxed_in": "r²SCAN", "starting_structure": "a calculated one from the Materials Project"}, "ground_state": {"method": "r²SCAN", "program": "our DFT code", "energy_above_hull_meV_per_atom": null, "magnetic_order_without_4f_moments": "none"}, "notes_on_the_results": {"notes": ["The parameters are for atoms at rest. Velocities are for the γ ray of 77.3 keV. The splitting has the sign of eQVzz, for the ground level's tabulated quadrupole moment Q of +547 mb (Stone, IAEA, INDC(NDS)-0833, 2021).", "At Au the isomer shift comes out as +6.75 mm/s.", "By Löwdin's projections in our DFT code, Au's d orbitals hold 9.55 electrons, and dxy + dx²−y² − (dxz + dyz)/2 − dz² is −0.03, with z along the axis of Vzz. These counts move charge from anions to cations, so they compare only between sites with like neighbours, and to about 0.03 electron. A positive imbalance makes Vzz more positive, but uneven p orbitals, which aren't counted, often outweigh it.", "The isomer shift is against a source in Pt, from the density at the nucleus by a straight line that is fitted to the measured shifts of 12 sites. It misses those by nearly a fifth of their range, so the shift isn't given as a value. Any hyperfine field from the 4f moments of Er is left out.", "The remaining notes are on the crystal's structure and ground state.", "Only estimates put some other structures of this formula higher, so one may still be lower. They rest partly on a stored DFT result in VASP's r²SCAN, shifted by a fit to the scale of our DFT code's r²SCAN, and partly on a structure that a learned potential relaxed, and DFT didn't.", "We don't give the energy above the hull, which is in doubt."]}, "run_times": {"this_property": ["Our DFT code, r²SCAN single point with electric field gradients (4 atoms, 11,520 k-points): 5.0 min on 4 vCPUs (Intel Xeon).", "Our DFT code, r²SCAN single point with electric field gradients on a coarser k-mesh as a check (4 atoms, 4,374 k-points): 2.0 min on 4 vCPUs (Intel Xeon).", "Our DFT code, r²SCAN single point (4 atoms, 2,160 k-points): 33 s on 4 vCPUs (AMD EPYC).", "Together these used 30 vCPU-minutes."]}}